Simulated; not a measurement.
{"formula": "BaTi2TeO8", "space_group": "C2/m", "property": "relaxed structure and formation energy", "method": {"name": "r²SCAN", "program": "dft", "known_error": "On oxides and halides in our tests, it missed measured formation enthalpies by 0.07 eV per atom and volumes by 1% on average. Its competing phases and elements may have used any of our builds. Put on one zero, their energies agreed within 0.13 meV per atom in nine of ten, but about one magnetic run in fifty ended in another state."}, "notes": ["A learned potential took the relaxation's first steps, and DFT finished it. No distortion of lower symmetry was looked for, except any that an order of spins or orbitals brings, so the crystal may be unstable against one.", "The values with spin–orbit coupling rest on a further run, with no atom moved. All the others leave it out.", "The hull is built from a list of measured and predicted phases of these elements, in the same method. Most of those were relaxed by a learned potential and then loosely by DFT, which in a few left the potential's cell as it was.", "In our tests the cohesive energies of 22 transition metals missed by 0.4 eV per atom on average, and a compound carries its elements' errors in proportion.", "A label such as O1 counts that element's sites, in the structure's order.", "Our list of phases has no other structure of this formula, so none was compared.", "In a wide-gap oxide of Ti, V, Nb, Ta, Mo or W, the gap in r²SCAN is typically 0 to 15% below the measured edge of absorption, by our tests."], "values": {"formation_energy_eV_per_atom": -2.556, "energy_above_hull_meV_per_atom": 115, "cohesive_energy_eV_per_atom": 5.59, "band_gap_eV": 3.76, "gap_is_direct": false, "least_direct_gap_eV": 3.99, "density_g_per_cm3": 4.22, "volume_Å3_per_atom": 16.02, "magnetic_order": "none", "formation_energy_with_spin_orbit_eV_per_atom": -2.55, "band_gap_with_spin_orbit_eV": 3.76, "least_direct_gap_with_spin_orbit_eV": 3.99, "dimensions_of_bonding": 3, "is_polar": false, "nearest_neighbours_Å": {"Ti–O": 1.69, "Te–O": 1.89, "Ba–O": 2.78}, "neighbours": {"Ba": "10 O (2 at 2.78, 4 at 2.79 and 4 at 3.40 Å)", "Ti": "4 O (1 at 1.69, 1 at 1.83 and 2 at 1.88 Å) [TiO₄ tetrahedron, uneven bonds, angles 106 to 116°]", "Te": "6 O (2 at 1.89 and 4 at 1.92 Å) [TeO₆ octahedron, angles 87 to 93°]", "O1": "1 Ti at 1.83 Å and 1 Te at 1.89 Å (Ti–O–Te 140°)", "O2": "1 Ti at 1.69 Å and 3 Ba (1 at 2.78 and 2 at 3.40 Å)", "O3": "1 Ti at 1.88 Å, 1 Te at 1.92 Å (Ti–O–Te 133°) and 1 Ba at 2.79 Å"}, "shortest_distances_of_other_pairs_Å": {"Ba–Ti": 3.83, "Ti–Ti": 3.9}, "lowest_mixture_of_other_formulas": [{"formula": "BaTiTeO6", "space_group": "P-31c", "share_of_atoms": 0.75, "formation_energy_eV_per_atom": -2.453, "structure_is_from": "Alexandria"}, {"formula": "TiO2", "space_group": "I4_1/amd", "share_of_atoms": 0.25, "formation_energy_eV_per_atom": -3.326, "structure_is_from": "the Materials Project"}], "energy_above_that_mixture_meV_per_atom": 115}, "structure": {"cell": {"a": 8.63, "b": 5.788, "c": 7.704, "beta": 92.5}, "sites": [["Ba", "2a", 0, 0, 0], ["Ti", "4i", 0.3708, 0, 0.7017], ["Te", "2c", 0, 0, 0.5], ["O", "4i", 0.2188, 0, 0.5289], ["O", "4i", 0.3078, 0, 0.907], ["O", "8j", 0.0112, 0.2285, 0.3197]], "relaxed_in": "r²SCAN", "before_relaxation": {"source": "a calculated one from the Alexandria database", "space_group": "C2/m", "cell": {"a": 8.85, "b": 5.843, "c": 7.793, "beta": 91.5}, "sites": [["Ba", "2a", 0, 0, 0], ["Ti", "4i", 0.3658, 0, 0.6999], ["Te", "2c", 0, 0, 0.5], ["O", "4i", 0.2158, 0, 0.5324], ["O", "4i", 0.3028, 0, 0.9058], ["O", "8j", 0.0163, 0.229, 0.3194]]}}, "notes_on_the_results": {"notes": ["Through its 10 O, Ba shares edges with 6 Ba, 4 Ti and 2 Te, and corners with 2 Ti. Through its 4 O, Ti shares edges with 2 Ba, and corners with 1 Ba and 3 Te. Through its 6 O, Te shares edges with 2 Ba, and corners with 6 Ti.", "The formation energy is relative to bcc Ba, ω-Ti (lower in r²SCAN than its usual form), trigonal Te and O₂ molecules.", "The TiO₂ in the mixture lies 14 meV per atom below its usual form, which is in space group P4_2/mnm (COD 9001681).", "No moments survive from a start with parallel spins.", "The band gap is indirect, from the zone-boundary point k = (0, 0, 0.5) to a point near k = (0, 0.57, 0). The least direct gap lies at a point near k = (0, 0.72, 0). Here k is in the reciprocal axes of the conventional cell."]}, "run_times": {"relaxation_and_ground_state": ["The learned potential PET-MAD, first guess at the structure, which DFT may not use (12 atoms): 17 s on 4 vCPUs (AMD EPYC).", "r²SCAN single point, 3 runs (12 atoms): from 8 s (36 k-points) to 17 s (196 k-points) on 4 vCPUs (AMD EPYC), summing to 38 s.", "r²SCAN relaxation (12 atoms, 48 k-points, 7 steps): 15 s on 4 vCPUs (AMD EPYC).", "r²SCAN single point with band energies (12 atoms, 48 k-points, bands at 104 k-points): 9 s on 16 vCPUs (AMD EPYC).", "r²SCAN single point with band energies, 2 runs (12 atoms, 48 k-points): 11 s (bands at 17 k-points) and 16 s (bands at 51 k-points) on 4 vCPUs (AMD EPYC).", "r²SCAN+SOC single point with band energies (12 atoms, 36 k-points, bands at 12 k-points): 8 s on 16 vCPUs (AMD EPYC).", "Together these used 11 vCPU-minutes."]}}